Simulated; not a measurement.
{"formula": "CsMgPdCl6", "space_group": "C2", "property": "relaxed structure and formation energy", "method": {"name": "r²SCAN+rVV10", "program": "dft"}, "notes": ["A learned potential took the relaxation's first steps, and DFT finished it. No distortion of lower symmetry was looked for, except any that an order of spins or orbitals brings, so the crystal may be unstable against one.", "The hull is built from a list of measured and predicted phases of these elements, in the same method. Most of those were relaxed by a learned potential and then loosely by DFT, which in a few left the potential's cell as it was.", "In our tests the cohesive energies of 22 transition metals missed by 0.4 eV per atom on average, and a compound carries its elements' errors in proportion.", "A label such as Cl1 counts that element's sites, in the structure's order.", "Our list of phases has no other structure of this formula, so none was compared.", "Without a U, the gap in r²SCAN+rVV10 of a compound with moments on an open d shell can be several times too narrow.", "r²SCAN+rVV10 can choose the wrong magnetic order, or give one to a crystal that really has none."], "caution": "Some of these results are doubtful; see the notes after them.", "structure": {"cell": {"a": 6.449, "b": 10.669, "c": 7.86, "beta": 92.43}, "sites": [["Cs", "2a", 0, 0, 0], ["Mg", "2b", 0, 0.6646, 0.5], ["Pd", "2b", 0, 0.3224, 0.5], ["Cl", "4c", 0.1412, 0.4817, 0.6716], ["Cl", "4c", 0.1761, 0.171, 0.6682], ["Cl", "4c", 0.1875, 0.806, 0.6946]], "relaxed_in": "r²SCAN+rVV10", "before_relaxation": {"source": "a calculated one from the Alexandria database", "space_group": "C2", "cell": {"a": 6.608, "b": 10.964, "c": 7.914, "beta": 91.89}, "sites": [["Cs", "2a", 0, 0, 0], ["Mg", "2b", 0, 0.6678, 0.5], ["Pd", "2b", 0, 0.3272, 0.5], ["Cl", "4c", 0.1323, 0.4855, 0.672], ["Cl", "4c", 0.1755, 0.1794, 0.6683], ["Cl", "4c", 0.1865, 0.805, 0.6946]]}}, "values": {"formation_energy_eV_per_atom": -1.551, "energy_above_hull_meV_per_atom": 77, "cohesive_energy_eV_per_atom": 3.21, "band_gap_eV": 0.77, "gap_is_direct": false, "least_direct_gap_eV": 0.81, "density_g_per_cm3": 2.93, "volume_Å3_per_atom": 30.02, "magnetic_order": "ferromagnetic", "kind_of_order_is_decided_in_this_method": false, "net_moment_μB_per_formula_unit": 1.0, "dimensions_of_bonding": 3, "is_polar": true, "nearest_neighbours_Å": {"Pd–Cl": 2.33, "Mg–Cl": 2.43, "Cs–Cl": 3.4}, "neighbours": {"Cs": "6 Cl (2 at 3.40, 2 at 3.42 and 2 at 3.43 Å)", "Mg": "6 Cl (2 at 2.43 and 4 at 2.52 Å) [MgCl₆ octahedron, angles 79 to 103°]", "Pd": "6 Cl (2 at 2.33, 2 at 2.35 and 2 at 2.59 Å)", "Cl1": "1 Pd at 2.33 Å, 1 Mg at 2.52 Å and 1 Cs at 3.40 Å", "Cl2": "1 Pd at 2.35 Å, 1 Mg at 2.52 Å and 1 Cs at 3.42 Å", "Cl3": "1 Mg at 2.43 Å, 1 Pd at 2.59 Å and 1 Cs at 3.43 Å"}, "shortest_distances_of_other_pairs_Å": {"Mg–Pd": 3.64}, "lowest_mixture_of_other_formulas": [{"formula": "Cs2PdCl6", "space_group": "Fm-3m", "share_of_atoms": 0.5, "formation_energy_eV_per_atom": -1.532, "structure_is_from": "the Materials Project"}, {"formula": "MgCl2", "space_group": "R-3m", "share_of_atoms": 0.333, "formation_energy_eV_per_atom": -2.229, "structure_is_from": "the Materials Project"}, {"formula": "PdCl2", "space_group": "P2_1/c", "share_of_atoms": 0.167, "formation_energy_eV_per_atom": -0.712, "structure_is_from": "the Materials Project"}], "energy_above_that_mixture_meV_per_atom": 77}, "notes_on_the_results": {"notes": ["The lowest orders that were compared lie within 1 meV per magnetic atom of each other, so in this method the crystal would order only below about 10 K, if at all, unless other pairs of spins couple more strongly.", "Through its 6 Cl, Mg shares edges with 3 Pd. Through its 6 Cl, Pd shares edges with 3 Mg. That count leaves out Cs.", "The formation energy is relative to bcc Cs, hcp Mg, fcc Pd (ferromagnetic in r²SCAN+rVV10, unlike the real metal; the moments lower that metal by about 10 meV per Pd atom) and Cl₂ molecules.", "The magnetic order is undecided, since the lowest states are too close to rank with confidence.", "The band gap is indirect, from Γ to a point near k = (0.04, 0.59, 0.5). Both edges of the gap belong to the majority spin. The least direct gap within one spin lies at a point near k = (0, 0.53, 0.5). Here k is in the reciprocal axes of the conventional cell."], "on_the_method": {"known_error": "On compounds with a large volume per atom in our tests, it missed measured formation enthalpies by 0.06 eV per atom and volumes by 1.7% on average. Its competing phases and elements may have used any of our builds. Put on one zero, their energies agreed within 0.13 meV per atom in nine of ten, but about one magnetic run in fifty ended in another state."}}, "run_times": {"relaxation_and_ground_state": ["The learned potential PET-MAD, first guess at the structure, which DFT may not use (9 atoms): 14 s on 4 vCPUs (AMD EPYC).", "r²SCAN+rVV10 single point, 5 runs (9 atoms): from 21 s (48 k-points, light settings) to 29 s (48 k-points, spin-polarised, light settings) on 4 vCPUs (Intel Xeon), summing to 2.1 min.", "r²SCAN+rVV10 single point, 8 runs (spin-polarised): from 7 s (18 atoms, 24 k-points, light settings) to 30 s (18 atoms, 72 k-points) on 16 vCPUs, summing to 2.2 min.", "r²SCAN+rVV10 relaxation (9 atoms, 72 k-points, spin-polarised, 8 steps): 39 s on 16 vCPUs (AMD EPYC).", "r²SCAN+rVV10 single point with band energies, 3 runs (9 atoms, 144 k-points, spin-polarised): from 21 s (bands at 15 k-points) to 40 s (bands at 149 k-points) on 16 vCPUs (Intel Xeon), summing to 84 s.", "Together these used 77 vCPU-minutes."]}}